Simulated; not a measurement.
{"formula": "Y0.208Sc1.792O3", "space_group": "Ia-3", "property": "random alloy", "of": {"alloy": "(Y1-xScx)2O3", "x": 0.896}, "method": {"name": "r²SCAN on a special quasirandom cell of 120 atoms, at 0 K and without the entropy of mixing; the gap is HSE06's without spin–orbit coupling, self-consistent on one k-point, plus what a dense mesh adds in the end members, and with degenerate band edges averaged", "program": "The DFT code, and icet 4.0 for the arrangement", "known_error": "In our tests on crystals other than halides to which it gave 4 to 6 eV, HSE06 missed 14 measured band gaps by 0.4 eV on average, nearly always too narrow, and 28 edges of absorption by as much, either way; in 15 alloys, mostly of tetrahedral semiconductors, its bowing was 0.2 eV off on average."}, "notes": ["In our tests two codes' mixing energies differed by up to 1.3 meV per atom, which here would be 0.03 eV in the interaction parameter.", "The distances are means over each shared site's 6 nearest atoms.", "Y is spread evenly over 2 kinds of site, though real atoms may prefer one.", "The formation energy is relative to hcp Sc (ferromagnetic in r²SCAN, unlike the real metal; the moments lower it by about 40 meV per atom), hcp Y (ferromagnetic in r²SCAN, unlike the real metal; the moments lower it by about 40 meV per atom) and O₂ molecules.", "Our list of phases has no other structure of this formula, so none was compared.", "Coordinates of k are in the reciprocal axes of the conventional cell."], "caution": "Some of these results are doubtful; see the notes after them.", "structure": {"cell": {"a": 9.918}, "sites": [[{"Y": 0.104, "Sc": 0.896}, "8a", 0, 0, 0], [{"Y": 0.104, "Sc": 0.896}, "24d", 0.2853, 0, 0.25], ["O", "48e", 0.0958, 0.1414, 0.6308]], "relaxed_in": "r²SCAN", "starting_structure": "one between the relaxed Y2O3 and Sc2O3, both begun in the structure of Y2O3, which is a measured one from the Crystallography Open Database"}, "values": {"band_gap_eV": 5.72, "band_gap_with_spin_orbit_eV": 5.72, "gap_type": null, "valence_top_at": "near k = (0.53, 0, 0)", "conduction_bottom_at": "Γ", "least_direct_gap_eV": 5.72, "end_members_gaps_in_this_structure_eV": {"Y2O3": 5.65, "Sc2O3": 5.69}, "mixing_energy_meV_per_atom": 12.4, "interaction_parameter_eV_per_shared_site": 0.332, "formation_energy_eV_per_atom": -3.847, "density_g_per_cm3": 4.01, "volume_Å3_per_atom": 12.19, "volume_above_vegards_law_percent": 0.0, "mean_nearest_neighbour_distances_Å": {"Y–O": 2.23, "Sc–O": 2.13}}, "ground_state": {"method": "r²SCAN", "program": "dft", "energy_above_hull_meV_per_atom": 12}, "notes_on_the_results": {"notes": ["The direct and indirect gaps are too close to tell which is the smaller.", "The structure is the supercell's average, in Y2O3's symmetry, and the atoms lie up to 0.16 Å from its sites. A learned potential took the relaxation's first steps, and DFT finished it."]}, "run_times": {"this_property": ["The learned potential PET-MAD, first guess at the structure, which DFT may not use, 2 runs (40 atoms): 11 to 13 s each on 4 vCPUs.", "r²SCAN single point, 5 runs (40 atoms): from 15 s (4×4×4 k-mesh) to 53 s (3×3×3 k-mesh, spin-polarised) on 4 vCPUs, summing to 2.6 min.", "r²SCAN single point (40 atoms, 5×5×5 k-mesh): 6 s on 16 vCPUs (AMD EPYC).", "r²SCAN relaxation, 3 runs (4 steps): from 12 s (40 atoms, 3×3×3 k-mesh) to 9.9 min (120 atoms, 2×2×2 k-mesh) on 16 vCPUs, summing to 10 min.", "r²SCAN single point with band energies, 2 runs (40 atoms, 3×3×3 k-mesh): 2 s (bands at 12 k-points) and 3 s (bands at 26 k-points) on one H100 GPU.", "r²SCAN single point with band energies, 2 runs: 11 s (40 atoms, 3×3×3 k-mesh, bands at 25 k-points) and 3.8 min (120 atoms, 1 k-point, bands at 14 k-points) on 16 vCPUs (AMD EPYC).", "r²SCAN single point with band energies, 3 runs (40 atoms): from 16 s (3 k-points, bands at 3 k-points) to 20 s (3×3×3 k-mesh, bands at 2 k-points) on 4 vCPUs (Intel Xeon), summing to 53 s.", "The learned potential PET-MAD, relaxations of the shaken end members, with the choice of their supercell (120 atoms): 32 s on 4 vCPUs (Intel Xeon).", "HSE06 single point with band energies, 4 runs (40 atoms, bands at 3 k-points): from 2.3 min (3×3×3 k-mesh) to 2.9 min (2×2×2 k-mesh) on 16 vCPUs, summing to 11 min.", "icet and the learned potential PET-MAD, search for a special quasirandom structure, and its relaxation to start DFT from (120 atoms): 44 s on 4 vCPUs (Intel Xeon).", "r²SCAN+SOC single point with band energies, 2 runs (40 atoms, 3 k-points, bands at 3 k-points): 90 s to 1.8 min each on 16 vCPUs (Intel Xeon).", "HSE06 single point with unfolded bands (120 atoms, 1 k-point, bands at 3 k-points): 18 min on 16 vCPUs (AMD EPYC).", "Together these used 13 vCPU-hours and 5 s of an H100.", "Its runs, timed or not, include those on its pure end members."]}}